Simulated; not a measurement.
{"formula": "AlTi2O4", "space_group": "I-4", "property": "relaxed structure and formation energy", "method": {"name": "r²SCAN+U (U = 1.4 eV on Ti)", "program": "dft", "known_error": "On oxides and halides with a U in our tests, it missed measured formation enthalpies by 0.03 eV per atom and volumes by 1% on average. Its competing phases and elements may have used one too. Put on one zero, their energies agreed within 0.13 meV per atom in nine of ten, but about one magnetic run in fifty ended in another state."}, "notes": ["A learned potential took the relaxation's first steps, and DFT finished it. No distortion of lower symmetry was looked for, except any that an order of spins or orbitals brings, so the crystal may be unstable against one.", "The hull is built from a list of measured and predicted phases of these elements, in the same method. Most of those were relaxed by a learned potential and then loosely by DFT, which in a few left the potential's cell as it was.", "The energies of the metals with a U, and of O₂, F₂ and Cl₂, each have a shift that is fitted to measured formation enthalpies.", "A label such as Al1 counts that element's sites, in the structure's order.", "The formation energy is relative to fcc Al, Ti's fitted energy and O₂'s fitted energy.", "Its gap is called direct or indirect in the zone of the magnetic cell, which is twice as large as the crystal's primitive cell and folds its bands.", "In our tests on six oxides and oxyhalides of Ti or V with one d electron, the gap in r²SCAN with a U was 0.1 to 0.7 eV too narrow in three, but about 0.8 too wide in the three whose measured gaps are only 0.1 to 0.2 eV.", "r²SCAN+U can choose the wrong magnetic order, or give one to a crystal that really has none.", "A U can give moments to a compound with one d electron that really has none, as it does the metal SrVO₃, and VO₂, whose ions really pair.", "With a U, an order of the d orbitals can distort a crystal far more than it really does."], "caution": "Some of these results are doubtful; see the notes after them.", "values": {"formation_energy_eV_per_atom": -3.074, "energy_above_hull_meV_per_atom": 12, "band_gap_eV": 0.75, "gap_is_direct": false, "least_direct_gap_eV": 0.77, "density_g_per_cm3": 4.2, "volume_Å3_per_atom": 10.55, "magnetic_order": "antiferromagnetic", "kind_of_order_is_decided_in_this_method": true, "net_moment_μB_per_formula_unit": 0.0, "dimensions_of_bonding": 3, "is_polar": false, "nearest_neighbours_Å": {"Al–O": 1.77, "Ti–O": 2.06}, "neighbours": {"Al1": "4 O at 1.79 Å [AlO₄ tetrahedron]", "Al2": "4 O at 1.77 Å [AlO₄ tetrahedron]", "Ti": "6 O at 2.06 to 2.16 Å [TiO₆ octahedron, angles 87 to 94°]", "O1": "1 Al at 1.79 Å and 3 Ti (1 at 2.11, 1 at 2.12 and 1 at 2.16 Å)", "O2": "1 Al at 1.77 Å and 3 Ti (1 at 2.06, 1 at 2.12 and 1 at 2.13 Å)"}, "shortest_distances_of_other_pairs_Å": {"Ti–Ti": 2.88, "Al–Ti": 3.45, "Al–Al": 3.63}, "lowest_mixture_of_other_formulas": [{"formula": "Ti2O3", "space_group": "Immm", "share_of_atoms": 0.595, "formation_energy_eV_per_atom": -3.146, "structure_is_from": "OQMD"}, {"formula": "Al2O3", "space_group": "R-3c", "share_of_atoms": 0.357, "formation_energy_eV_per_atom": -3.397, "structure_is_from": "the Materials Project"}, {"formula": "Ti", "share_of_atoms": 0.048}], "energy_above_that_mixture_meV_per_atom": 12}, "structure": {"cell": {"a": 5.915, "c": 8.44}, "sites": [["Al", "2a", 0, 0, 0], ["Al", "2c", 0, 0.5, 0.25], ["Ti", "8g", 0.0006, 0.2431, 0.6255], ["O", "8g", 0.0073, 0.2463, 0.8763], ["O", "8g", 0.0078, 0.7417, 0.3744]], "relaxed_in": "r²SCAN+U (U = 1.4 eV on Ti)", "before_relaxation": {"source": "a calculated one from the Open Quantum Materials Database", "space_group": "Fd-3m", "origin_choice": 2, "cell": {"a": 8.298}, "sites": [["Al", "8a", 0.125, 0.125, 0.125], ["Ti", "16d", 0.5, 0.5, 0.5], ["O", "32e", 0.2477, 0.2477, 0.2477]]}}, "notes_on_the_results": {"notes": ["In a separate calculation of its elastic constants at 0 K, a strain lowered the structure's energy, so it came out mechanically unstable. These values are for it undistorted.", "The crystal's structure is within 0.1 Å of space group Fd-3m.", "The crystal's relaxation began in space group Fd-3m with 14 atoms in the primitive cell, and didn't keep that symmetry.", "Learned potentials relaxed some other structures of this formula and put them higher, and DFT didn't calculate them, so one may still be lower.", "The lowest calculated mixture of competing phases rests on the fitted energy of Ti, with which that metal's compounds are usually off by 0.1 eV for each of its atoms, and seldom by over 0.3. Alloys and other metal-rich compounds of Ti are left out in r²SCAN+U, and one of them might lower the mixture.", "Occupations of the d shells' natural orbitals, out of 1 for each spin, with U = 1.4 eV on Ti: Ti, majority 0.92, 0.52, 0.20, 0.17, 0.10 and minority 0.18, 0.16, 0.12, 0.08, 0.06.", "The electrons with a U may settle in several states, and this is the lowest that a search found in this cell. The orbitals with a U have less symmetry than the starting structure, and the atoms were free to follow."]}, "run_times": {"relaxation_and_ground_state": ["The learned potential PET-MAD, first guess at the structure, which DFT may not use (14 atoms): 11 s on 4 vCPUs (Intel Xeon).", "r²SCAN+U single point, 19 runs: from 6 s (14 atoms, 4×4×4 k-mesh, spin-polarised) to 28 s (14 atoms, 5×5×5 k-mesh, spin-polarised, light settings) on 4 vCPUs, summing to 4.5 min.", "r²SCAN+U single point, 21 runs (spin-polarised): from 12 s (14 atoms, 6×6×6 k-mesh, light settings) to 72 s (28 atoms, 64 k-points, light settings) on 16 vCPUs, summing to 9.7 min.", "r²SCAN+U search for the lowest filling of the orbitals, 4 runs (spin-polarised, light settings): from 18 s (28 atoms, 8 k-points) to 93 s (14 atoms, 16 k-points) on 4 vCPUs, summing to 3.5 min.", "r²SCAN+U relaxation (14 atoms, 7×7×7 k-mesh, spin-polarised, 6 steps): 42 s on 4 vCPUs (Intel Xeon 6975P-C).", "r²SCAN+U relaxation, 2 runs (14 atoms, spin-polarised): 4 s (245 k-points, 4 steps) and 5 s (7×7×7 k-mesh, 8 steps) on one H100 GPU.", "r²SCAN+U relaxation, 15 runs (spin-polarised): from 9 s (14 atoms, 245 k-points, 2 steps) to 3.9 min (14 atoms, 245 k-points, 14 steps) on 16 vCPUs, summing to 21 min.", "r²SCAN+U single point, 2 runs (spin-polarised, light settings): 20 s (14 atoms, 5×5×5 k-mesh) and 60 s (28 atoms, 64 k-points) on 16 vCPUs (AMD EPYC).", "r²SCAN+U single point with band energies, 2 runs (28 atoms, 150 k-points, spin-polarised): 36 s (bands at 35 k-points) and 74 s (bands at 150 k-points) on 16 vCPUs (AMD EPYC).", "Together these used 9.7 vCPU-hours and 9 s of an H100."]}}